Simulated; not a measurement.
{"formula": "FeRh4Zn3", "space_group": "Pmmm", "property": "magnetic moments under pressure", "method": {"name": "r²SCAN, from cells of slightly less and more volume with the shape and atoms relaxed, at 0 K", "program": "dft", "known_error": "In our tests of r²SCAN on three strongly magnetic metals, the net moment's fall with pressure was within 12% of the measured one in two of them, but three times too small in YFe₂, and in 29 crystals whose d ln m/d ln V was 1 or more, another meta-GGA found no magnetic order in half, and typically differed by a factor of two in the rest."}, "notes": ["The remaining notes are on the crystal's structure and ground state.", "r²SCAN puts the magnetic metals Cr, Fe and Co too low in energy beside many of their compounds, so one that has been made can seem unstable, most of all where that element is among its competing phases.", "r²SCAN can give a metal moments that are too large, or that the real one lacks, and can choose the wrong order."], "structure": {"cell": {"a": 3, "b": 4.219, "c": 8.419}, "sites": [["Fe", "1a", 0, 0, 0], ["Rh", "1f", 0.5, 0.5, 0], ["Rh", "1h", 0.5, 0.5, 0.5], ["Rh", "2s", 0.5, 0, 0.2453], ["Zn", "1c", 0, 0, 0.5], ["Zn", "2r", 0, 0.5, 0.2507]], "relaxed_in": "r²SCAN", "starting_structure": "a calculated one from the Alexandria database"}, "values": {"log_moment_slope_with_log_volume": 0.54, "hydrostatic_bulk_modulus_GPa": 199}, "ground_state": {"method": "r²SCAN", "program": "dft", "energy_above_hull_meV_per_atom": 13, "magnetic_order": "antiferromagnetic"}, "notes_on_the_results": {"notes": ["With 2% less and more volume (steps of 0.02 in ln V), and the shape and atoms relaxed, in the same magnetic order, the pressure changes by +4.17 and −3.78 GPa, which is a bulk modulus of 199 GPa. Each 1% of volume changes a by 0.33%, b by 0.33% and c by 0.34%.", "The integral of the spin density's size, which is 0.68 μB per atom, changes by −1.07% when squeezed and by +1.08% when stretched, so d ln m/d ln V is 0.54."]}, "run_times": {"this_property": ["r²SCAN relaxation in a fixed cell, 8 runs (16 atoms, 432 k-points, spin-polarised): from 20 s to 79 s (both of those: 1 step) on 16 vCPUs, summing to 6.3 min."]}}